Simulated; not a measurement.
{"formula": "Al2SiO4F2", "space_group": "Pnma", "property": "effective masses", "method": {"name": "r²SCAN without spin–orbit coupling or phonons, as the bare bands' conductivity masses, averaged over each edge's carriers at 300 K", "program": "The DFT code and BoltzTraP2 26.3.1", "known_error": "In our tests against HSE06 with spin–orbit coupling, r²SCAN's mean masses were 8% off for the electrons of 12 semiconductors and 13% off for the holes of nine, which were mostly too light."}, "notes": ["A carrier's mass is the harmonic mean over directions.", "The distance to the next band is the least at one k-point, among the states within 0.1 eV of the edge.", "The remaining notes are on the crystal's structure and ground state.", "The gap in r²SCAN is typically 20 to 30% too narrow, by our tests."], "values": {"electron_mass_mₑ": 0.46, "electron_masses_by_direction_mₑ": {"along b": 0.46, "along c": 0.46, "along a": 0.47}, "electron_density_of_states_mass_mₑ": 0.46, "effective_density_of_conduction_states_at_300_K_per_cm3": 7.8e+18, "conduction_bottom_at": "Γ", "distance_to_the_next_conduction_band_eV": 1.85, "hole_mass_mₑ": 2.9, "hole_masses_by_direction_mₑ": {"along c": 1.8, "along a": 3.3, "along b": 6.2}, "hole_density_of_states_mass_mₑ": 3.3, "effective_density_of_valence_states_at_300_K_per_cm3": 1.5e+20, "valence_top_at": "Γ", "distance_to_the_next_valence_band_eV": 0.0}, "structure": {"cell": {"a": 8.796, "b": 8.392, "c": 4.652}, "sites": [["Al", "8d", 0.1306, 0.0829, 0.0965], ["Si", "4c", 0.4402, 0.25, 0.8976], ["O", "4c", 0.0317, 0.25, 0.296], ["O", "4c", 0.2559, 0.25, 0.9578], ["O", "8d", 0.0108, 0.5922, 0.2108], ["F", "8d", 0.2476, 0.5569, 0.9022]], "relaxed_in": "r²SCAN", "starting_structure": "a measured one from the Crystallography Open Database"}, "ground_state": {"method": "r²SCAN", "program": "dft", "energy_above_hull_meV_per_atom": 0, "magnetic_order": "none"}, "run_times": {"this_property": ["r²SCAN single point with band energies, 6 runs (36 atoms, 45 k-points): from 14 s (bands at 39 k-points) to 49 s (bands at 320 k-points) on 16 vCPUs, summing to 2.9 min.", "BoltzTraP2, band interpolation and Boltzmann transport (36 atoms, 5 bands, 371 irreducible k-points): 12 s on 4 vCPUs (AMD EPYC).", "Together these used 47 vCPU-minutes."]}}